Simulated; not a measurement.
{"material": "amorphous Si₀.₈Zr₀.₂O₂ on monolayer WSe₂", "family": "amorphous insulators on monolayer channels", "design": {"channel": "WSe2", "host": "Si", "guest": "Zr", "share": 0.2, "nitrogen": 0}, "what": "one periodic stack of amorphous Si₀.₈Zr₀.₂O₂ and monolayer WSe₂, with two interfaces", "formula": "W12Zr9H8O94Se24Si36", "method": "A stack is periodic, with one perfect trigonal prismatic sheet of 12 formula units between the two faces of a film of the insulator. The film was melted and quenched alone by the learned potential PET-MAD, with every mass set to 25 u, and four hydrogens on each face, which extra anions balance (two H₂O in an oxide). Restraints kept it within 21 Å, the anions apart, and each hydrogen on an anion near its face. That potential, with D3's dispersion, laid the sheet on the film and set the stack's height. Then r²SCAN+rVV10 relaxed its atoms for up to about eight steps at Γ, and r²SCAN at one other k-point lined up the sheet and the film's middle by the potentials at their atoms. The insulator's edges are medians over 6 cells of the glass alone, which PET-MAD quenched and r²SCAN relaxed. They are from PBE0 with 1/ε∞ of exact exchange, in one snapshot of PET-MAD's zero-point and 300 K vibrations. The sheet is cut from the 2H crystal, as r²SCAN+rVV10 relaxes that. Its edges are the free sheet's in HSE06, each moved as spin–orbit coupling moves r²SCAN's. The code is our DFT code, but for the crystal, the spin–orbit shifts and the glass's ε∞, which are VASP's.", "check_against_measurements": {"summary": "This method failed its check, against 20 barriers for holes by photoemission on MoS₂ and WS₂ of one or more layers. A change of insulator was 1.31 eV off (root mean square), where 0.5 was allowed and predicting no change gives 1.28. The values were 1.0 eV off, and the worst, one each of TiO₂ and ZnO, 2.5 eV. Three changes of channel on silica were 0.95 eV off, against 0.57. Six conduction edges by internal photoemission were from 0.4 eV too low to 1.4 eV too high. These figures are from before hydrogen was tethered to the anions in the melt. The channel's gap, which the barrier for electrons subtracts, is unchecked, as are the density, the permittivity and the bonds.", "properties": {}}, "caveats": ["The barriers rest on the dipoles of the film's faces, which the potential and the assumed amount of hydrogen set, and the standard errors leave that out. The potential feels no long-range field, and nothing keeps a film unpolarised. So a stack's barriers are for the film's middle, between faces whose own can differ by 2 eV. An insulator that is grown on a sheet may meet it quite differently, and its screening of the sheet's gap isn't included.", "A stack has a gap if r²SCAN gives it over 0.3 eV at its one k-point. The others are averaged in, and the mean is unsound if they are the majority.", "By our own rule, a cell is partly crystallised if its cations' strongest Bragg peak is over half a perfect crystal's. Glassy ones have 0.15 to 0.4 of it, and some lie between.", "The hybrid's gaps of these glasses can miss those of real films by about 2 eV either way. Silica's is 9.9 eV against a measured 8.9 (Afanas'ev and Stesmans, 2000).", "The quick quench leaves defects in some films, such as molecules of water, or silicon with under four anions."], "against_photoemission": "This very pair wasn't compared. In the check's SiO₂ on multilayer WSe₂, the insulator's conduction edge over the channel's valence edge is 0.41 eV below one group's measured value. This design may miss by another amount.", "this_stack": {"electron_barrier_ev": 1.383, "hole_barrier_ev": 5.835, "r2scan_gap_at_one_k_point_ev": 1.462}, "mean_of_all_stacks": {"electron_barrier_ev": 2.166, "hole_barrier_ev": 5.052, "percent_with_a_gap": 100.0}, "partly_crystallised": false, "strongest_bragg_peak_of_the_cations": 0.152, "closest_pair_across_without_hydrogen": {"atoms": "Se–O", "angstrom": 2.85}, "hydrogens_on_no_anion": 0, "oxygens_with_two_or_more_hydrogens": 1, "silicons_with_under_four_anions": 0, "quench_ps": 13.8, "structure_from_learned_potential": {"lattice_angstrom": [[11.424, 0.0, 0.0], [-5.712, 9.894, 0.0], [0.0, 0.0, 28.628]], "sites_fractional": [["W", 0.1613, 0.6524, 0.0611], ["Se", 0.8289, 0.3187, 0.0028], ["Se", 0.8288, 0.3205, 0.1192], ["W", 0.3281, 0.986, 0.0609], ["Se", 0.9958, 0.6534, 0.0026], ["Se", 0.9937, 0.6524, 0.1186], ["W", 0.1619, 0.1532, 0.061], ["Se", 0.8291, 0.8204, 0.003], ["Se", 0.8285, 0.8194, 0.1185], ["W", 0.3281, 0.4859, 0.0609], ["Se", 0.9958, 0.1533, 0.0029], ["Se", 0.9965, 0.1539, 0.1198], ["W", 0.4947, 0.8185, 0.0616], ["Se", 0.1616, 0.4862, 0.0028], ["Se", 0.1619, 0.4863, 0.1193], ["W", 0.4931, 0.3178, 0.0598], ["Se", 0.1623, 0.9865, 0.0027], ["Se", 0.1617, 0.9864, 0.1191], ["W", 0.661, 0.6521, 0.0606], ["Se", 0.3271, 0.3193, 0.0022], ["Se", 0.329, 0.3196, 0.119], ["W", 0.8311, 0.988, 0.0616], ["Se", 0.4947, 0.6534, 0.0029], ["Se", 0.4954, 0.6518, 0.1193], ["W", 0.6628, 0.1535, 0.0615], ["Se", 0.3285, 0.8188, 0.0035], ["Se", 0.3278, 0.8195, 0.1192], ["W", 0.8283, 0.4855, 0.0604], ["Se", 0.4956, 0.151, 0.0027], ["Se", 0.4948, 0.1533, 0.1188], ["W", 0.9959, 0.8202, 0.0608], ["Se", 0.6616, 0.4859, 0.0021], ["Se", 0.6589, 0.4826, 0.1171], ["W", 0.9955, 0.3193, 0.0612], ["Se", 0.6641, 0.9861, 0.0048], ["Se", 0.6623, 0.9863, 0.1196], ["Si", 0.6375, 0.2454, 0.5111], ["Si", 0.9452, 0.0624, 0.7945], ["O", 0.3675, 0.934, 0.3146], ["O", 0.0709, 0.7578, 0.447], ["Si", 0.478, 0.8851, 0.3094], ["Si", 0.2463, 0.9606, 0.8257], ["Si", 0.7834, 0.207, 0.82], ["O", 0.9212, 0.4859, 0.4557], ["Si", 0.8724, 0.3826, 0.6365], ["O", 0.0026, 0.4517, 0.771], ["Si", 0.8467, 0.6146, 0.7714], ["Zr", 0.1456, 0.8648, 0.724], ["O", 0.8003, 0.0601, 0.3279], ["O", 0.4998, 0.3307, 0.5893], ["O", 0.5555, 0.9037, 0.3597], ["O", 0.2834, 0.9976, 0.6618], ["O", 0.0957, 0.5829, 0.3893], ["O", 0.6673, 0.681, 0.3848], ["Si", 0.5482, 0.5731, 0.7822], ["O", 0.1355, 0.9424, 0.8629], ["O", 0.5116, 0.003, 0.6358], ["O", 0.5223, 0.7905, 0.6548], ["Si", 0.3567, 0.9095, 0.6525], ["Zr", 0.2964, 0.0516, 0.3364], ["O", 0.8723, 0.1359, 0.8191], ["O", 0.531, 0.544, 0.5133], ["O", 0.3434, 0.8422, 0.7045], ["O", 0.502, 0.6097, 0.7331], ["Si", 0.4575, 0.3888, 0.2933], ["O", 0.7723, 0.6229, 0.1999], ["O", 0.2569, 0.7801, 0.6179], ["O", 0.926, 0.9429, 0.8316], ["O", 0.1861, 0.6262, 0.4768], ["Si", 0.9864, 0.7511, 0.3137], ["O", 0.4808, 0.1539, 0.5276], ["O", 0.2907, 0.467, 0.4763], ["O", 0.4144, 0.7281, 0.2936], ["Si", 0.0686, 0.5422, 0.3343], ["O", 0.5201, 0.9509, 0.9145], ["O", 0.9224, 0.7261, 0.3669], ["Si", 0.6309, 0.2421, 0.366], ["Si", 0.7046, 0.026, 0.3738], ["Si", 0.7713, 0.4491, 0.4376], ["Si", 0.9833, 0.4954, 0.8238], ["O", 0.2126, 0.8188, 0.7972], ["O", 0.0643, 0.6654, 0.3083], ["O", 0.8125, 0.4433, 0.2478], ["O", 0.1115, 0.987, 0.4884], ["O", 0.1386, 0.5933, 0.8432], ["O", 0.7553, 0.0163, 0.6652], ["O", 0.5886, 0.4501, 0.2581], ["Si", 0.8097, 0.3319, 0.2838], ["O", 0.2535, 0.1178, 0.575], ["O", 0.3134, 0.2536, 0.7051], ["O", 0.7043, 0.6058, 0.7801], ["O", 0.2094, 0.5153, 0.5553], ["Si", 0.5699, 0.6998, 0.5205], ["O", 0.8978, 0.3456, 0.6885], ["Zr", 0.2132, 0.1359, 0.6504], ["O", 0.8858, 0.2755, 0.6019], ["O", 0.5304, 0.4435, 0.3436], ["O", 0.3874, 0.0247, 0.8536], ["O", 0.1876, 0.5171, 0.3161], ["O", 0.6662, 0.7876, 0.4772], ["O", 0.4698, 0.1666, 0.3725], ["Zr", 0.2911, 0.2406, 0.7701], ["Si", 0.2662, 0.7124, 0.8128], ["O", 0.0341, 0.2082, 0.5531], ["Si", 0.7581, 0.0568, 0.2727], ["Si", 0.6172, 0.943, 0.6352], ["O", 0.8718, 0.9908, 0.7469], ["Zr", 0.1131, 0.37, 0.5994], ["O", 0.4313, 0.7067, 0.5166], ["O", 0.018, 0.0474, 0.6232], ["O", 0.0715, 0.0537, 0.2337], ["O", 0.4095, 0.8145, 0.8406], ["O", 0.6648, 0.2577, 0.3103], ["Si", 0.8017, 0.9166, 0.4591], ["O", 0.6459, 0.3306, 0.4656], ["O", 0.5935, 0.9769, 0.271], ["Si", 0.4123, 0.4336, 0.4803], ["O", 0.7567, 0.2494, 0.7682], ["Si", 0.5195, 0.54, 0.3818], ["Si", 0.7749, 0.7336, 0.5926], ["Si", 0.348, 0.5754, 0.3134], ["Si", 0.0696, 0.6143, 0.442], ["O", 0.7205, 0.3615, 0.5498], ["O", 0.5582, 0.6716, 0.825], ["O", 0.7334, 0.3855, 0.6367], ["O", 0.9624, 0.762, 0.7538], ["Si", 0.8656, 0.3832, 0.7394], ["Si", 0.7509, 0.5447, 0.2496], ["Si", 0.8104, 0.7063, 0.4039], ["O", 0.8442, 0.6722, 0.284], ["O", 0.3611, 0.2906, 0.5062], ["O", 0.4427, 0.4132, 0.7934], ["O", 0.4748, 0.4504, 0.4288], ["O", 0.0837, 0.9933, 0.7008], ["Zr", 0.0452, 0.0258, 0.5487], ["O", 0.8118, 0.9815, 0.2391], ["Si", 0.143, 0.6454, 0.6463], ["O", 0.7176, 0.1649, 0.5038], ["O", 0.7721, 0.9891, 0.4171], ["Zr", 0.8852, 0.9515, 0.6797], ["O", 0.7307, 0.3969, 0.3847], ["O", 0.8779, 0.0134, 0.5031], ["O", 0.8165, 0.4929, 0.7344], ["O", 0.6365, 0.0928, 0.8404], ["O", 0.2233, 0.3136, 0.6289], ["O", 0.176, 0.9879, 0.397], ["O", 0.7924, 0.7761, 0.6469], ["Si", 0.3969, 0.2222, 0.5496], ["O", 0.0775, 0.6996, 0.6842], ["O", 0.6924, 0.1546, 0.3901], ["O", 0.4094, 0.581, 0.3656], ["O", 0.8211, 0.2145, 0.2559], ["O", 0.6755, 0.9795, 0.5814], ["O", 0.3035, 0.6527, 0.7693], ["Zr", 0.8219, 0.1275, 0.5491], ["Si", 0.2779, 0.5818, 0.5062], ["O", 0.3553, 0.2259, 0.2958], ["O", 0.8993, 0.856, 0.4341], ["Zr", 0.3887, 0.6775, 0.7046], ["O", 0.1036, 0.1765, 0.7901], ["O", 0.9299, 0.4044, 0.3221], ["Si", 0.0868, 0.906, 0.4407], ["O", 0.7323, 0.5762, 0.5882], ["O", 0.2192, 0.5628, 0.6639], ["O", 0.0949, 0.9075, 0.3047], ["O", 0.9051, 0.5813, 0.8193], ["O", 0.9116, 0.8334, 0.5632], ["O", 0.3773, 0.4727, 0.2823], ["O", 0.7754, 0.5922, 0.4424], ["O", 0.2654, 0.0493, 0.7788], ["Si", 0.4938, 0.9719, 0.8605], ["O", 0.8761, 0.3507, 0.8494], ["Si", 0.6656, 0.4166, 0.5915], ["O", 0.6503, 0.744, 0.569], ["O", 0.0128, 0.5192, 0.6183], ["H", 0.9103, 0.0174, 0.2368], ["H", 0.077, 0.9965, 0.2584], ["H", 0.1425, 0.1435, 0.2414], ["H", 0.8139, 0.7191, 0.2045], ["H", 0.6055, 0.0175, 0.9275], ["H", 0.0478, 0.9318, 0.8526], ["H", 0.4959, 0.7049, 0.8275], ["H", 0.839, 0.8617, 0.8292]]}, "structure_after_r2scan": {"lattice_angstrom": [[11.424, 0.0, 0.0], [-5.712, 9.894, 0.0], [0.0, 0.0, 28.628]], "sites_fractional": [["W", 0.1795, 0.6333, 0.0586], ["Se", 0.847, 0.2997, 0.9997], ["Se", 0.8471, 0.3009, 0.1166], ["W", 0.347, 0.9665, 0.0582], ["Se", 0.0141, 0.6335, 0.9996], ["Se", 0.0121, 0.633, 0.1166], ["W", 0.18, 0.1336, 0.0581], ["Se", 0.8475, 0.8009, 0.9998], ["Se", 0.8479, 0.8017, 0.1154], ["W", 0.3474, 0.4673, 0.0582], ["Se", 0.0143, 0.1343, 0.9995], ["Se", 0.0145, 0.1346, 0.1168], ["W", 0.513, 0.7994, 0.0585], ["Se", 0.1803, 0.4673, 0.0001], ["Se", 0.1803, 0.4666, 0.1167], ["W", 0.5125, 0.2989, 0.0573], ["Se", 0.1809, 0.9671, 0.9997], ["Se", 0.1804, 0.9669, 0.1164], ["W", 0.6799, 0.6331, 0.0579], ["Se", 0.3459, 0.3004, 0.9995], ["Se", 0.3473, 0.3, 0.1163], ["W", 0.8491, 0.9688, 0.0583], ["Se", 0.5134, 0.6339, 0.9997], ["Se", 0.5144, 0.6332, 0.1168], ["W", 0.6804, 0.1344, 0.0584], ["Se", 0.3456, 0.7986, 0.0003], ["Se", 0.3466, 0.8, 0.1169], ["W", 0.8468, 0.4665, 0.0577], ["Se", 0.5133, 0.1326, 0.9996], ["Se", 0.5133, 0.1338, 0.1165], ["W", 0.0144, 0.8002, 0.0579], ["Se", 0.68, 0.4667, 0.9992], ["Se", 0.6779, 0.4636, 0.1151], ["W", 0.0136, 0.3, 0.0582], ["Se", 0.682, 0.9671, 0.0013], ["Se", 0.6808, 0.9674, 0.1167], ["Si", 0.6323, 0.2507, 0.5118], ["Si", 0.9388, 0.0652, 0.7952], ["O", 0.3638, 0.9411, 0.3155], ["O", 0.0651, 0.7627, 0.4481], ["Si", 0.4734, 0.8907, 0.3109], ["Si", 0.2437, 0.9647, 0.8265], ["Si", 0.7782, 0.2117, 0.8194], ["O", 0.9147, 0.4912, 0.4573], ["Si", 0.8685, 0.3897, 0.6364], ["O", 0.0003, 0.4576, 0.7707], ["Si", 0.8433, 0.6198, 0.771], ["Zr", 0.1426, 0.8704, 0.7251], ["O", 0.7947, 0.0666, 0.3309], ["O", 0.4955, 0.337, 0.59], ["O", 0.5482, 0.909, 0.3618], ["O", 0.2796, 0.0024, 0.6627], ["O", 0.0895, 0.5871, 0.3909], ["O", 0.6614, 0.6873, 0.386], ["Si", 0.5454, 0.5803, 0.7822], ["O", 0.1313, 0.9482, 0.8624], ["O", 0.5083, 0.0096, 0.6361], ["O", 0.5163, 0.795, 0.6535], ["Si", 0.3534, 0.915, 0.6528], ["Zr", 0.291, 0.0573, 0.3369], ["O", 0.8661, 0.1393, 0.8191], ["O", 0.5239, 0.548, 0.5158], ["O", 0.3413, 0.8473, 0.7046], ["O", 0.4993, 0.6177, 0.7331], ["Si", 0.4531, 0.3947, 0.2948], ["O", 0.7609, 0.6175, 0.1994], ["O", 0.253, 0.7861, 0.6181], ["O", 0.9204, 0.9467, 0.8322], ["O", 0.1798, 0.6313, 0.4784], ["Si", 0.982, 0.7563, 0.314], ["O", 0.4761, 0.1585, 0.529], ["O", 0.2845, 0.4714, 0.4783], ["O", 0.4079, 0.7331, 0.2958], ["Si", 0.0618, 0.546, 0.3358], ["O", 0.5224, 0.9427, 0.9119], ["O", 0.9162, 0.7311, 0.3673], ["Si", 0.6234, 0.2464, 0.3677], ["Si", 0.6971, 0.0316, 0.3759], ["Si", 0.7653, 0.4557, 0.4388], ["Si", 0.98, 0.5003, 0.8237], ["O", 0.2081, 0.8233, 0.7968], ["O", 0.0592, 0.6699, 0.3098], ["O", 0.8074, 0.4479, 0.2503], ["O", 0.1064, 0.9909, 0.4898], ["O", 0.1354, 0.5982, 0.8427], ["O", 0.7504, 0.0201, 0.6653], ["O", 0.5851, 0.4568, 0.2609], ["Si", 0.8035, 0.3357, 0.2857], ["O", 0.2497, 0.1227, 0.5763], ["O", 0.3087, 0.2581, 0.7066], ["O", 0.7, 0.6093, 0.7796], ["O", 0.2039, 0.5215, 0.5568], ["Si", 0.5646, 0.7044, 0.5224], ["O", 0.8981, 0.3539, 0.688], ["Zr", 0.21, 0.1408, 0.6519], ["O", 0.8826, 0.2823, 0.6022], ["O", 0.523, 0.4471, 0.3459], ["O", 0.3819, 0.0219, 0.8553], ["O", 0.1811, 0.5209, 0.3181], ["O", 0.6631, 0.7913, 0.4795], ["O", 0.4627, 0.1721, 0.3747], ["Zr", 0.2868, 0.245, 0.7718], ["Si", 0.2618, 0.7161, 0.8118], ["O", 0.0309, 0.2141, 0.5544], ["Si", 0.7552, 0.062, 0.275], ["Si", 0.613, 0.9484, 0.6349], ["O", 0.8661, 0.9944, 0.7472], ["Zr", 0.1105, 0.3758, 0.6011], ["O", 0.4262, 0.7118, 0.5179], ["O", 0.0147, 0.0544, 0.6245], ["O", 0.0657, 0.0499, 0.2308], ["O", 0.4078, 0.8176, 0.8374], ["O", 0.6581, 0.2601, 0.3123], ["Si", 0.7965, 0.9208, 0.4603], ["O", 0.6396, 0.3396, 0.4676], ["O", 0.5904, 0.9809, 0.2732], ["Si", 0.407, 0.4389, 0.4819], ["O", 0.7547, 0.2546, 0.767], ["Si", 0.5135, 0.5458, 0.3833], ["Si", 0.7705, 0.739, 0.5936], ["Si", 0.3417, 0.5804, 0.3154], ["Si", 0.0635, 0.6192, 0.4433], ["O", 0.7158, 0.3649, 0.5512], ["O", 0.56, 0.6819, 0.8244], ["O", 0.728, 0.3903, 0.6376], ["O", 0.9577, 0.7679, 0.7532], ["Si", 0.8638, 0.3894, 0.7391], ["Si", 0.7465, 0.55, 0.2501], ["Si", 0.8052, 0.7122, 0.4043], ["O", 0.8424, 0.6805, 0.2834], ["O", 0.3553, 0.2948, 0.5073], ["O", 0.4376, 0.421, 0.7937], ["O", 0.4712, 0.4582, 0.4309], ["O", 0.081, 0.9996, 0.702], ["Zr", 0.0413, 0.0323, 0.5495], ["O", 0.8098, 0.9848, 0.2432], ["Si", 0.1376, 0.6513, 0.6461], ["O", 0.7132, 0.1712, 0.5038], ["O", 0.7633, 0.993, 0.4194], ["Zr", 0.8817, 0.9565, 0.6804], ["O", 0.7235, 0.402, 0.3863], ["O", 0.8752, 0.0194, 0.5039], ["O", 0.8145, 0.4989, 0.7338], ["O", 0.6296, 0.0986, 0.8383], ["O", 0.2213, 0.3185, 0.6293], ["O", 0.1703, 0.9939, 0.3982], ["O", 0.789, 0.7801, 0.6482], ["Si", 0.3923, 0.2271, 0.5506], ["O", 0.0754, 0.706, 0.6849], ["O", 0.6849, 0.1599, 0.3929], ["O", 0.4023, 0.5858, 0.3678], ["O", 0.8168, 0.219, 0.2584], ["O", 0.6727, 0.9867, 0.5813], ["O", 0.2935, 0.6539, 0.7675], ["Zr", 0.819, 0.135, 0.5489], ["Si", 0.2725, 0.5874, 0.5074], ["O", 0.3509, 0.2315, 0.297], ["O", 0.8942, 0.862, 0.4349], ["Zr", 0.3837, 0.6817, 0.704], ["O", 0.0979, 0.1783, 0.7902], ["O", 0.9225, 0.4081, 0.3248], ["Si", 0.0819, 0.9112, 0.4416], ["O", 0.7301, 0.5821, 0.5882], ["O", 0.2122, 0.5664, 0.663], ["O", 0.0923, 0.9131, 0.3063], ["O", 0.9028, 0.5871, 0.8186], ["O", 0.9069, 0.8407, 0.5645], ["O", 0.3721, 0.4782, 0.2847], ["O", 0.7712, 0.5997, 0.4435], ["O", 0.2648, 0.0546, 0.7795], ["Si", 0.4922, 0.9728, 0.8601], ["O", 0.8715, 0.3554, 0.8485], ["Si", 0.6614, 0.4223, 0.5923], ["O", 0.6443, 0.7488, 0.5711], ["O", 0.0057, 0.5283, 0.6179], ["H", 0.9073, 0.0211, 0.2381], ["H", 0.0757, 0.999, 0.2566], ["H", 0.1416, 0.14, 0.2338], ["H", 0.8067, 0.7147, 0.199], ["H", 0.6055, 0.0043, 0.9275], ["H", 0.0434, 0.938, 0.8526], ["H", 0.4961, 0.7122, 0.8296], ["H", 0.8337, 0.8647, 0.8314]]}, "definitions": "The barrier for holes is the channel's valence edge less the insulator's, and that for electrons is the insulator's conduction edge less the channel's. By our own rule, the glass's valence edge passes over one filled level for every 20 anions, which in oxides usually puts it 0.2 to 0.7 eV under the highest, and with nitrogen can put it further. Its conduction edge passes over up to as many empty levels that are spread over fewer than ten atoms.", "run_times": ["r²SCAN and HSE06 on the channel in our DFT code, 2 runs (3 to 12 atoms): 24 to 45 s each on 16 vCPUs (AMD EPYC, Intel Xeon).", "melt, quench and vibrations of the glass with PET-MAD, 6 runs (105 atoms): 2,096 to 2,919 s each on 4 vCPUs (AMD EPYC).", "r²SCAN relaxation of the glass in our DFT code, 6 runs (105 atoms): 147 to 298 s each on 16 vCPUs (AMD EPYC, Intel Xeon).", "levels of the glass in our DFT code, once with HSE06 and twice with dielectric-dependent PBE0, 6 runs (105 atoms): 172 to 448 s each on 16 vCPUs (AMD EPYC, Intel Xeon).", "melt and quench of the film with PET-MAD, 16 runs (147 atoms): 1,331 to 2,833 s each on 4 vCPUs (AMD EPYC, Intel Xeon).", "relaxation of the sheet on the film with PET-MAD and D3, 16 runs (183 atoms): 484 to 774 s each on 4 vCPUs (AMD EPYC).", "r²SCAN+rVV10 relaxation of the stack in our DFT code, 16 runs (183 atoms): 76 to 252 s each on 16 vCPUs (AMD EPYC, Intel Xeon)."]}